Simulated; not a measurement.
{"material": "amorphous Hf₆₇Mg₃₃ oxide", "family": "amorphous high-κ oxides", "design": {"base": "Hf", "second": "Mg", "second_percent": 33, "third": null, "third_percent": 0, "fourth": null, "fourth_percent": 0, "nitrogen": 0}, "nominal_atomic_percent": {"Hf": 25.09, "Mg": 12.36, "O": 62.55}, "method": "One cell of this glass, which learned potentials quenched from the melt and DFT then relaxed. One cell's values scatter about the glass's. Springs kept the hot anions from pairing. So fast a quench leaves more disorder than a real glass has, and the composition may really crystallise or unmix. VASP then calculated the cells in r²SCAN+rVV10 at one k-point, without spin. A cell counts as relaxed if no force is over 0.15 eV/Å. A learned potential proposes how the ions follow a strain or a field, and directions in which it slides are pinned. That can leave one cell's modulus a fifth too high. The moduli are Voigt's averages, an upper bound. Neighbours are counted within 1.32 times the cation's usual distance to its three nearest anions, and their means are over the cations. The mean bond length averages each kind of bond's median. The formation energy is from the elements' crystals and molecules, whose runs had their own cutoff and k-meshes, with no correction. The electrons' responses are plain r²SCAN's. The spectrum is of independent electrons on a finer mesh, with the empty bands raised by HSE06's shift. Tauc's line is fitted where α is 30,000 to 200,000 per cm, and no gap is given where it ends well below the cells' lowest transitions. The index is at 633 nm, from ε∞ in a finite field, with that spectrum's dispersion.", "check_against_measurements": {"summary": "Against measurements on dense films and bulk glasses of oxides and oxynitrides, this method's mean error, and its root-mean-square error in a change, were: density 1% low and 5% (45 cases); Young's modulus 18% low and 21% (29 cases); index 1% high and 3% (34 cases); dielectric constant κ 3% low and 37% (76 cases); Tauc gap 13% low and 23% (31 cases, and 1 with no value). Over amorphous materials of all sorts, they were 1% high and 2% for 50 bond lengths, and 1% high and 13% for 53 coordination numbers. No formation energy or thermal conductivity was compared.", "properties": {"density": {"bar": "met", "least_change_taken_as_resolved": "12%"}, "Young's modulus": {"bar": "missed, with an error in a change of 21% (23% among films), against a bar of 11% and 64% for predicting no change", "least_change_taken_as_resolved": "26%"}, "refractive index": {"bar": "missed, with an error in a change of 4.1% among films, against a bar of 3.5% and 19% for predicting no change", "least_change_taken_as_resolved": "7%"}, "dielectric constant κ": {"bar": "missed, with an error in a change of 37% (45% among films), against a bar of 15% and 90% for predicting no change", "least_change_taken_as_resolved": "57%"}, "Tauc gap": {"bar": "missed, with an error in a change of 23%, against a bar of 9% and 39% for predicting no change", "least_change_taken_as_resolved": "26%"}, "mean bond length": {"bar": "missed, with an error in a change of 2.7% among films, against a bar of 2% and 22% for predicting no change", "least_change_taken_as_resolved": "4%"}, "mean coordination number": {"bar": "missed, with an error in a change of 13% (15% among films), against a bar of 10% and 69% for predicting no change", "least_change_taken_as_resolved": "17%"}}}, "atoms_in_the_cell": {"Hf": 25, "Mg": 12, "O": 62}, "density_g_per_cm3": 8.238, "youngs_modulus_gpa": 163.584, "mean_coordination": 6.135, "mean_bond_length_angstrom": 2.111, "formation_energy_ev_per_atom": -3.55, "static_dielectric_constant": 16.683, "refractive_index": 2.009, "tauc_gap_ev": 5.567, "bulk_modulus_gpa": 144.084, "shear_modulus_gpa": 62.4, "electronic_dielectric_constant": 3.928, "hse06_gap_between_levels_at_gamma_ev": 5.363, "failures": [], "structure_from_the_learned_potential": {"cubic_cell_side_angstrom": 10.516, "positions_angstrom": {"Hf": [[6.45, 2.918, 9.97], [6.507, 5.499, 7.698], [4.165, 1.307, 6.862], [1.397, 9.825, 7.829], [6.434, 5.317, 1.578], [3.347, 4.022, 9.46], [3.33, 4.39, 6.087], [6.59, 0.669, 3.868], [1.059, 1.893, 4.078], [3.01, 9.543, 4.771], [8.229, 6.219, 4.267], [8.589, 3.251, 5.818], [9.499, 7.811, 7.587], [3.505, 7.237, 7.261], [4.845, 6.652, 4.294], [9.698, 4.811, 9.238], [6.263, 8.989, 6.297], [4.283, 0.1, 9.725], [1.304, 7.192, 10.055], [3.812, 1.566, 1.866], [0.929, 2.544, 7.325], [0.891, 2.588, 0.669], [9.803, 9.175, 4.425], [3.179, 4.886, 2.08], [7.014, 10.342, 0.91]], "Mg": [[10.203, 4.8, 2.447], [9.097, 0.46, 6.677], [9.591, 10.484, 9.856], [5.711, 3.57, 4.288], [1.331, 10.065, 1.888], [8.508, 2.611, 2.336], [1.751, 7.416, 2.937], [6.897, 0.648, 8.199], [8.739, 7.328, 1.183], [0.445, 5.541, 5.904], [4.526, 8.584, 1.636], [6.899, 8.024, 9.42]], "O": [[3.586, 8.16, 3.354], [4.953, 5.696, 6.209], [5.427, 1.244, 0.557], [2.956, 2.945, 7.614], [8.359, 9.069, 0.201], [1.597, 3.494, 5.451], [2.901, 2.237, 0.0], [8.12, 6.599, 8.359], [7.816, 10.04, 5.155], [6.688, 7.5, 4.937], [4.805, 2.909, 5.877], [5.66, 7.423, 7.879], [4.66, 6.423, 2.067], [5.887, 9.769, 2.563], [10.045, 6.368, 0.032], [7.536, 2.604, 4.191], [2.713, 8.253, 8.915], [5.17, 2.008, 3.217], [10.037, 4.02, 7.209], [2.279, 0.814, 5.944], [3.024, 5.419, 7.993], [5.055, 0.075, 5.266], [0.016, 0.921, 8.171], [5.221, 10.116, 7.732], [1.22, 8.746, 4.127], [9.632, 4.746, 4.521], [7.494, 4.928, 6.062], [0.992, 3.513, 9.225], [0.112, 8.846, 9.069], [5.22, 1.78, 8.673], [7.954, 0.77, 2.354], [7.747, 1.829, 6.939], [8.42, 5.609, 2.294], [4.446, 8.2, 5.665], [9.806, 3.793, 0.509], [2.576, 0.572, 3.296], [7.799, 4.089, 8.946], [9.0, 7.892, 3.153], [2.475, 5.481, 0.124], [10.468, 0.28, 3.499], [10.276, 9.462, 6.458], [3.327, 10.225, 0.983], [2.826, 0.517, 8.427], [7.822, 9.318, 7.769], [3.925, 4.728, 3.996], [2.29, 8.729, 6.483], [5.303, 4.396, 8.916], [2.351, 2.966, 2.338], [2.405, 6.221, 5.678], [0.377, 0.737, 0.6], [9.541, 7.155, 5.671], [10.44, 2.814, 2.68], [1.367, 8.217, 1.204], [7.145, 3.458, 1.221], [1.432, 5.601, 2.65], [7.741, 1.135, 9.894], [5.547, 9.154, 10.39], [10.182, 1.86, 5.654], [6.949, 6.695, 0.362], [4.66, 3.987, 0.83], [0.339, 6.379, 8.094], [6.381, 5.335, 3.658]]}}, "structure_relaxed_by_dft": {"cubic_cell_side_angstrom": 10.502, "positions_angstrom": {"Hf": [[6.449, 2.903, 9.938], [6.498, 5.493, 7.69], [4.16, 1.306, 6.853], [1.391, 9.813, 7.83], [6.412, 5.3, 1.573], [3.337, 4.016, 9.446], [3.337, 4.388, 6.086], [6.59, 0.683, 3.869], [1.063, 1.894, 4.073], [2.998, 9.53, 4.765], [8.214, 6.205, 4.258], [8.583, 3.248, 5.815], [9.493, 7.797, 7.578], [3.513, 7.239, 7.256], [4.831, 6.648, 4.294], [9.684, 4.802, 9.209], [6.255, 8.979, 6.281], [4.259, 0.097, 9.708], [1.305, 7.172, 10.038], [3.817, 1.555, 1.867], [0.938, 2.531, 7.318], [0.889, 2.59, 0.668], [9.78, 9.165, 4.423], [3.176, 4.874, 2.088], [6.997, 10.328, 0.913]], "Mg": [[10.189, 4.791, 2.441], [9.092, 0.46, 6.669], [9.573, 10.465, 9.843], [5.708, 3.571, 4.285], [1.327, 10.052, 1.879], [8.493, 2.613, 2.322], [1.739, 7.411, 2.934], [6.886, 0.627, 8.186], [8.725, 7.308, 1.173], [0.461, 5.531, 5.869], [4.508, 8.579, 1.631], [6.899, 8.013, 9.411]], "O": [[3.574, 8.153, 3.348], [4.948, 5.704, 6.211], [5.417, 1.237, 0.554], [2.961, 2.946, 7.606], [8.342, 9.045, 0.2], [1.596, 3.502, 5.445], [2.901, 2.232, 0.004], [8.124, 6.579, 8.355], [7.825, 10.026, 5.143], [6.68, 7.493, 4.928], [4.811, 2.912, 5.876], [5.663, 7.421, 7.865], [4.646, 6.413, 2.071], [5.859, 9.771, 2.569], [10.036, 6.351, 0.032], [7.532, 2.608, 4.183], [2.719, 8.258, 8.921], [5.166, 2.017, 3.217], [10.03, 4.017, 7.199], [2.264, 0.827, 5.939], [3.022, 5.42, 7.988], [5.062, 0.083, 5.268], [10.498, 0.92, 8.162], [5.199, 10.094, 7.726], [1.216, 8.74, 4.131], [9.619, 4.731, 4.513], [7.475, 4.921, 6.05], [1.002, 3.511, 9.21], [0.104, 8.827, 9.066], [5.207, 1.772, 8.659], [7.948, 0.771, 2.353], [7.72, 1.814, 6.92], [8.399, 5.588, 2.285], [4.44, 8.201, 5.651], [9.777, 3.784, 0.49], [2.578, 0.573, 3.304], [7.793, 4.067, 8.904], [8.992, 7.874, 3.142], [2.449, 5.46, 0.137], [10.457, 0.286, 3.503], [10.276, 9.448, 6.448], [3.314, 10.205, 0.986], [2.804, 0.542, 8.414], [7.819, 9.297, 7.756], [3.927, 4.717, 4.0], [2.3, 8.729, 6.487], [5.293, 4.382, 8.89], [2.35, 2.958, 2.337], [2.43, 6.231, 5.66], [0.375, 0.739, 0.597], [9.521, 7.144, 5.663], [10.43, 2.811, 2.664], [1.362, 8.203, 1.2], [7.123, 3.441, 1.206], [1.43, 5.588, 2.665], [7.724, 1.119, 9.876], [5.543, 9.144, 10.373], [10.168, 1.863, 5.651], [6.931, 6.672, 0.345], [4.643, 3.986, 0.829], [0.361, 6.375, 8.09], [6.369, 5.334, 3.651]]}}, "run_times": ["melt and quench on the learned potential PET-MAD-S 1.6 (with VASP's single points, to correct its pressure), 6 runs (99 to 101 atoms): 3,745 to 10,158 s each on 4 vCPUs (AMD EPYC, Intel Xeon).", "r²SCAN+rVV10 relaxation in VASP, 6 runs (99 to 101 atoms): 242 to 512 s each on 16 vCPUs (AMD EPYC, Intel Xeon).", "r²SCAN response to a field in VASP, 4 runs (99 to 101 atoms): 745 to 1,929 s each on 16 vCPUs (AMD EPYC, Intel Xeon).", "r²SCAN+rVV10 force constants in VASP, 4 runs (99 to 101 atoms): 468 to 816 s each on 16 vCPUs (AMD EPYC, Intel Xeon).", "r²SCAN+rVV10 elastic constants in VASP, 5 runs (99 to 101 atoms): 737 to 1,262 s each on 16 vCPUs (AMD EPYC, Intel Xeon).", "HSE06 levels in VASP, 4 runs (99 to 101 atoms): 170 to 598 s each on 16 vCPUs (AMD EPYC, Intel Xeon).", "r²SCAN optical spectrum in VASP, 4 runs (99 to 101 atoms): 441 to 832 s each on 16 vCPUs (AMD EPYC, Intel Xeon).", "r²SCAN+rVV10 elastic constants in VASP, with no result: 819 s on 16 vCPUs (Intel Xeon)."]}